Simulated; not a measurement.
{"formula": "InGa3P4", "space_group": "P-43m", "property": "Seebeck coefficient against doping and temperature", "of": {"carriers": "holes"}, "method": {"name": "Boltzmann equation at a constant relaxation time, on HSE06's bands with spin–orbit coupling, as our own script fitted them to its levels and r²SCAN's", "program": "The DFT code and BoltzTraP2 26.3.1"}, "notes": ["BoltzTraP2 interpolated the bands from 166 k-points that symmetry leaves distinct, and misses further points near the edges by about 1 meV.", "Each mass is that of one parabolic band with as many holes and the same conductivity or Seebeck coefficient.", "While one sign of carrier conducts, the coefficient depends on how the relaxation time changes with energy, and not on its length. The second set of values has scattering in proportion to the density of states, which in doped crystals missed measurements by more, nearly always falling short, and sometimes had the wrong sign.", "Doping only moves the Fermi level in the static crystal's bands, which is crude at 10²¹ per cm³. Phonon drag and polarons are left out, and whether the crystal can be so doped or so heated isn't calculated.", "The remaining notes are on the crystal's structure and ground state.", "The gap in r²SCAN is typically 20 to 30% too narrow, by our tests."], "caution": "Some of these results are doubtful; see the notes after them.", "values": {"net_doping_per_cm3": [1e+18, 1e+19, 1e+20, 1e+21], "seebeck_coefficient_microvolt_per_K": {"300 K": [510, 317, 150, 44], "600 K": [624, 427, 238, 85], "900 K": [683, 485, 291, 120]}, "seebeck_coefficient_with_scattering_by_density_of_states_microvolt_per_K": {"300 K": [427, 238, 94, 27], "600 K": [548, 352, 175, 55], "900 K": [615, 418, 230, 80]}, "conductivity_over_relaxation_time_1e18_per_ohm_m_s": {"300 K": [0.053, 0.53, 5.3, 55], "600 K": [0.054, 0.54, 5.4, 55], "900 K": [0.054, 0.54, 5.4, 54]}, "fermi_level_below_the_valence_band_top_eV": {"300 K": [-0.08, -0.02, 0.07, 0.27], "600 K": [-0.23, -0.11, 0.03, 0.26], "900 K": [-0.4, -0.22, -0.03, 0.25]}, "conductivity_mass_in_electron_masses": {"300 K": [0.53, 0.53, 0.53, 0.51], "600 K": [0.53, 0.53, 0.53, 0.52], "900 K": [0.52, 0.52, 0.52, 0.53]}, "seebeck_mass_in_electron_masses": {"300 K": [1.1, 1.2, 1.3, 1.5], "600 K": [1.4, 1.4, 1.4, 1.5], "900 K": [1.5, 1.5, 1.5, 1.5]}, "highest_power_factor_over_relaxation_time_1e10_W_per_m_K2_s": {"300 K": 14, "600 K": 43, "900 K": 78}, "doping_at_that_power_factor_per_cm3": {"300 K": 4e+20, "600 K": 5e+20, "900 K": 8e+20}, "seebeck_coefficient_at_that_power_factor_microvolt_per_K": {"300 K": 85, "600 K": 123, "900 K": 132}, "with_a_coefficient_of_at_least_100_microvolt_per_K": {"highest_power_factor_over_relaxation_time_1e10_W_per_m_K2_s": {"300 K": 14}, "doping_at_that_power_factor_per_cm3": {"300 K": 3e+20}, "seebeck_coefficient_at_that_power_factor_microvolt_per_K": {"300 K": 100}}, "gap_of_these_bands_eV": 2.01}, "structure": {"cell": {"a": 5.566}, "sites": [["In", "1a", 0, 0, 0], ["Ga", "3c", 0, 0.5, 0.5], ["P", "4e", 0.2602, 0.2602, 0.2602]], "relaxed_in": "r²SCAN", "starting_structure": "an ordered model of a disordered alloy, made by putting other elements into a structure from the Materials Project or the Crystallography Open Database and relaxing it with the learned potential PET-OMat"}, "ground_state": {"method": "r²SCAN", "program": "dft", "energy_above_hull_meV_per_atom": 25, "magnetic_order": "none"}, "notes_on_the_results": {"notes": ["The bands are r²SCAN's, corrected by a fit to HSE06's own levels at 49 k-points. Near the edges the fit misses a point that is left out of it by about 2 meV, on average.", "The bands have a gap of 2.01 eV, against a gap of 1.57 eV in r²SCAN with spin–orbit coupling.", "Within 0.3 eV of their top, the valence bands have maxima at Γ (one valley, shared by 2 bands) and at Γ (one valley, 0.11 eV lower).", "The highest power factor is sought among the dopings of 10¹⁷ to 10²¹ per cm³ that give the coefficient the carriers' own sign, and leave the Fermi level within 0.5 eV of the gap. At 300 K its coefficient is under 100 μV/K in size, so the carriers' own conduction of heat would leave a poor thermoelectric."], "on_the_method": {"known_error": "In our only tests with gaps over 1 eV in r²SCAN, on three oxides and TiCoSb, whose gaps reach 2.2 eV, it fell short of all 14 measured coefficients, typically by a third."}}, "run_times": {"this_property": ["r²SCAN+SOC single point with band energies, 3 runs (8 atoms, 54 k-points): from 12 s (bands at 6 k-points) to 20 s (bands at 19 k-points) on 4 vCPUs (AMD EPYC), summing to 46 s.", "r²SCAN+SOC single point with band energies, 3 runs (8 atoms, 54 k-points): from 8 s (bands at 23 k-points) to 15 s (bands at 82 k-points) on 16 vCPUs (AMD EPYC), summing to 38 s.", "Gaussian-process model of a hybrid's correction to the bands, 3 runs: 2 s each on 4 vCPUs, summing to 6 s.", "HSE06+SOC single point with band energies, 2 runs (8 atoms, 32 k-points, light settings): 2.4 min (bands at 24 k-points) and 2.4 min (bands at 19 k-points) on 16 vCPUs (AMD EPYC).", "BoltzTraP2, band interpolation and Boltzmann transport (8 atoms, 20 bands, 166 irreducible k-points): 12 s on 4 vCPUs (AMD EPYC).", "BoltzTraP2, band interpolation and search for valleys (8 atoms, 20 bands, 166 irreducible k-points): 13 s on 4 vCPUs (AMD EPYC).", "Together these used 93 vCPU-minutes."]}}